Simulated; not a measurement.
{"formula": "LaNi2Ga2", "space_group": "I4/mmm", "property": "electric field gradients and quadrupole couplings", "method": {"name": "r²SCAN", "program": "our DFT code", "known_error": "In our tests on 74 crystals, 83 quadrupole couplings of various elements lay typically 10% from the measured ones, and within 25% four times in five, though small ones can be far off."}, "notes": ["The gradients are for atoms at rest. Vzz is the tensor's principal value of largest size. A coupling is the size of eQVzz/h, for the isotope's tabulated quadrupole moment Q (Stone, IAEA, INDC(NDS)-0833, 2021).", "The gradient at Ni is less sure than the known error says. In our repeats of gradients over 0.3 × 10²¹ V/m² that passed our other checks, our DFT code's and VASP's sizes differed by over a quarter at 17 of 48 sites of Ni and 12 of 44 of Ir, against 4% of all others."], "caution": "Some of these results are doubtful; see the notes after them.", "values": {"sites": {"La": {"Vzz_1e21_V_per_m2": 9.03, "asymmetry": 0.0, "isotope": "139La", "quadrupole_coupling_size_MHz": 45.0, "highest_NQR_line_MHz": 9.64}, "Ni": {"Vzz_1e21_V_per_m2": -1.78, "asymmetry": 0.0, "isotope": "61Ni", "quadrupole_coupling_size_MHz": 6.97, "highest_NQR_line_MHz": 3.48}, "Ga": {"Vzz_1e21_V_per_m2": -2.95, "asymmetry": 0.0, "Vzz_axis": "along c", "isotope": "69Ga", "quadrupole_coupling_size_MHz": 12.2, "highest_NQR_line_MHz": 6.1}}}, "structure": {"cell": {"a": 4.118, "c": 10.223}, "sites": [["La", "2a", 0, 0, 0], ["Ni", "4e", 0, 0, 0.3804], ["Ga", "4d", 0, 0.5, 0.25]], "relaxed_in": "r²SCAN", "starting_structure": "a calculated one from the Alexandria database"}, "ground_state": {"method": "r²SCAN", "program": "our DFT code", "energy_above_hull_meV_per_atom": 54, "magnetic_order": "none"}, "notes_on_the_results": {"notes": ["By Löwdin's projections, Ga's p orbital along the axis of Vzz holds 0.86 electrons, and the two across it 0.74 each on average. These counts move charge from anions to cations, so they compare only between sites with like neighbours, and to about 0.03 electron. In our tests an imbalance of under 0.2 electron followed the gradient poorly.", "At La and Ni, a coarser mesh of k-points may change the gradient by up to a quarter, or by 0.04 × 10²¹ V/m² where it is small.", "The remaining notes are on the crystal's structure and ground state.", "Another structure of this formula, one built by analogy with a form of LaPd₂Ga₂, in space group P4/nmm, lies 44 meV per atom below the crystal."]}, "run_times": {"this_property": ["Our DFT code, r²SCAN single point with electric field gradients, 2 runs (5 atoms): 29 s (2,304 k-points) and 44 s (4,608 k-points) on 4 vCPUs (Intel Xeon).", "Our DFT code, r²SCAN single point (5 atoms, 972 k-points): 15 s on 4 vCPUs (Intel Xeon).", "Together these used 5.9 vCPU-minutes."]}}